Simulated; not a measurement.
{"formula": "C4H4N2OS", "space_group": "P2_1/c", "property": "refractive index and optical absorption", "method": {"name": "r²SCAN+rVV10 by independent particles, moved to HSE06's gap, without excitons, local fields, phonons or spin–orbit coupling", "program": "dft", "known_error": "In our tests on three crystals of molecules or rare-gas atoms the refractive index was 6 to 9% too high, partly because their relaxed cells are denser than the measured ones."}, "notes": ["Local fields, which are strong in a molecule or a molecular ion, would lower the index most along its bonds, and can halve the birefringence, though they hardly changed a carbonate's.", "The onsets rest on HSE06's gap, which is too narrow in such crystals, and leave out excitons, which lower a real edge and so take back much of that error, or reverse it. In our two tests, that gap lay 0.3 and 0.4 eV above the measured edge of absorption.", "Coordinates of k are in the reciprocal axes of the conventional cell.", "The remaining notes are on the crystal's structure and ground state.", "In a crystal of molecules, the gap in r²SCAN+rVV10 was typically 35 to 45% narrower than by G₀W₀ in our tests."], "caution": "The crystal's structure or ground state is in some doubt; see the notes after the results.", "structure": {"cell": {"a": 4.47, "b": 12.323, "c": 9.186, "beta": 88.85}, "sites": [["C", "4e", 0.0645, 0.1589, 0.467], ["C", "4e", 0.0813, 0.6753, 0.6453], ["C", "4e", 0.2755, 0.7268, 0.7342], ["C", "4e", 0.3007, 0.6587, 0.2263], ["H", "4e", 0.046, 0.5884, 0.6475], ["H", "4e", 0.1644, 0.5267, 0.1039], ["H", "4e", 0.2328, 0.1907, 0.0174], ["H", "4e", 0.4087, 0.6815, 0.8102], ["O", "4e", 0.2175, 0.1089, 0.5546], ["N", "4e", 0.0865, 0.2311, 0.9503], ["N", "4e", 0.1392, 0.6093, 0.1198], ["S", "4e", 0.5027, 0.5808, 0.3381]], "relaxed_in": "r²SCAN+rVV10", "starting_structure": "a measured one from the Crystallography Open Database"}, "values": {"refractive_index_at_long_wavelengths": 1.93, "electronic_permittivity": 3.74, "refractive_index_at_589_nm": 2.04, "refractive_index_at_589_nm_by_polarisation": {"at 42° from a": 1.6, "along b": 2.08, "at 41° from c": 2.37}, "birefringence_at_long_wavelengths": 0.628, "birefringence_at_589_nm": 0.768, "abbe_number": 9.6, "onset_of_direct_absorption_at_1_per_μm_eV": 3.24, "onset_above_band_gap_eV": 0.0, "onset_of_direct_absorption_at_10_per_μm_eV": 3.39, "direct_absorption_at_589_nm_per_μm": 0, "efficiency_of_an_ideal_solar_cell_0.5_μm_thick_by_direct_absorption_percent": 2.6}, "ground_state": {"method": "r²SCAN+rVV10", "program": "dft", "energy_above_hull_meV_per_atom": 133, "magnetic_order": "none"}, "notes_on_the_results": {"notes": ["Every transition is moved up by 0.70 eV, which makes the least direct gap 3.24 eV, as in HSE06. That is also its band gap.", "The transition across r²SCAN+rVV10's least direct gap, at the zone-boundary point k = (0.5, 0, 0), is weak: its Kane energy 2|p|²/m is 0.97 eV, as a mean over polarisations. The first transition at that point whose mean Kane energy is 1 eV or more lies 0.62 eV higher.", "Some polarisation reaches 1 per μm at 3.24 eV, and at 3.44 eV all of them do, a spread of 0.20 eV. The first polarisation lies at 33° from c and the last at 34° from a, 90° apart.", "Up to 10 eV, the mean ε₂, smoothed by 0.1 eV, has 5 peaks, of which the lowest in energy and the most prominent are 5.6 at 3.8 eV, 1.9 at 5.4 eV, 5.5 at 6.4 eV and 2.2 at 7.3 eV.", "The remaining notes are on the crystal's structure and ground state.", "Its cell's c ends 7% shorter than in the measured structure from which it began. The calculation leaves out thermal and zero-point expansion."]}, "run_times": {"this_property": ["HSE06 single point with band energies (48 atoms, 20 k-points, bands at 6 k-points): 60 s on 32 vCPUs (Intel Xeon).", "r²SCAN+rVV10 single point with independent-particle optics (48 atoms, 40 k-points, 20-point k-mesh for the optics, 204 bands, k·p interpolation between the k-points): 53 s on 16 vCPUs (Intel Xeon).", "r²SCAN+rVV10 single point with independent-particle optics (48 atoms, 40 k-points, 1 k-point for the optics, 69 empty bands): 25 s on 16 vCPUs (Intel Xeon).", "Together these used 53 vCPU-minutes."]}}